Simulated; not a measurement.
{"property": "adsorption energy", "adsorbate": "MoO2Cl2", "adsorbate_name": "dichlorodioxomolybdenum", "adsorbate_formula": "Cl2MoO2", "surface": "graphite(0001)", "series": ["Adsorption of MoO2Cl2 on layered materials, changing the material"], "definition": "The energy of the slab with one adsorbate, less those of the relaxed clean slab and the free adsorbate, so that a negative one means binding. It has no zero-point, thermal or spin–orbit term.", "method": "Plane-wave PAW DFT, with a dipole correction and Gaussian smearing of 0.2 eV, extrapolated to none. r²SCAN+rVV10 relaxed the slabs at a cutoff of 570 eV with a shifted 3×3 mesh. rev-vdW-DF2 and RPBE-D3 are self-consistent single points on those structures, at 510 eV. D3 is the dftd3 library's, with zero damping for RPBE. The free adsorbate is in a box, at Γ with 0.01 eV of smearing. The DFT code's cutoffs are the middle of a smooth edge, and its single points have its search for lower electronic states. The slab's runs have no spin, and that with the adsorbate was tested for a magnetic state.", "slab": "The slab was cut from the bulk crystal, with 3 sheets. The lowest 2 are held. Its cell has 150 C, and one adsorbate on one side, which is 0.77 per nm².", "search": "The learned potential PET-MAD with D3 and another learned potential proposed poses from 208 starts and 48 further moves. DFT took a few steps in 10 trials, and went on to relax 4. The search was for the whole molecule, and didn't look for its reactions, whose products may lie much lower. Starts were put in contact, so a barrier may lie between the gas and a structure here.", "known_errors": "Against 9 measured energies of hydrocarbons, N₂ and CO on graphite or graphene, r²SCAN+rVV10 passed our check. It missed them by 0.01 eV on average (3% of their mean), and changes between like cases by 0.02 eV (7%). The other methods' errors in the energies were 6% in rev-vdW-DF2 and 6% in RPBE-D3. None of those adsorbates had Cl or Mo, so this case counts as unchecked. In 76 adsorptions of molecules on silicon and, less often, its oxide and nitride, mostly weak ones, the mean differences from our values corrected to CCSD(T) were 8% (0.05 eV) for r²SCAN+rVV10, 10% for rev-vdW-DF2, 12% for ωB97M-V, 15% for RPBE-D3 and 17% for HSE06-D3. In 70 random cases, two searches that were at least as thorough as this one differed by over 0.05 eV in five (by up to 1.2 eV, or about 50%), and in a sixth only one of them found a minimum with the molecule whole. So a lower structure is missed in a few per cent or more. In 25 cases, 1.3 to 2 times the area moved the energy by 0.02 eV on average (1%), and 0.19 at most. In 27 cases on nine crystalline faces, a slab half as thick again moved it by 0.01 eV on average (1%) and 0.08 at most, but on rutile TiO₂(110) the thickness moved it by up to 0.3 eV (12%).", "adsorption_energy_eV": {"r²SCAN+rVV10": -0.44, "rev-vdW-DF2": -0.4, "RPBE-D3": -0.45}, "agreement": "The 3 functionals agree on the sign. They span 0.05 eV, or 11% of r²SCAN+rVV10's value.", "in_r²SCAN+rVV10": {"geometry": {"about": "A bond here is a distance within 0.4 Å of the sum of two covalent radii, or 0.3 Å with H.", "binding": "No atom of it is within bonding distance of the surface, and it has no ordinary hydrogen bond.", "pair_that_comes_nearest_to_a_bond_ang": {"adsorbate Mo to surface C": 3.85}, "height_of_its_lowest_O_over_the_outermost_C_ang": 2.98, "its_most_changed_bonds_free_and_adsorbed_ang": {"Mo–O": [[1.675, 1.68], [1.675, 1.676]], "Mo–Cl": [[2.249, 2.254], [2.249, 2.254]]}, "largest_move_in_the_slab_but_for_H_ang": {"C": 0.06}, "shortest_distance_to_its_periodic_images_ang": 8.55}, "parts_of_the_energy_eV": {"straining_the_slab": 0.0, "straining_the_adsorbate": 0.0, "joining_the_two_in_those_shapes": -0.44}, "rVV10's_term_within_the_whole_eV": -0.32, "bader_charges_e": {"net_on_the_adsorbate's_atoms": -0.06}, "dipole_of_the_free_adsorbate_debye": 1.22, "work_function_clean_and_covered_eV": [4.29, 4.82], "vibrations": {"about": "Harmonic and unscaled. The slab is fixed. Modes against the surface are rough, and those under 100 cm⁻¹ aren't listed.", "free_per_cm": [1036, 1007, 458, 440, 344, 240, 207, 177, 117], "adsorbed_per_cm": [1024, 996, 451, 415, 341, 236, 202, 174, 113], "change_of_zero_point_energy_on_adsorption_eV": 0.01}, "structure": {"about": "In Å, from the slab's nearest atom, with z along the outward normal.", "cell_ang": [[12.274, 0.0, 0.0], [-6.137, 10.629, 0.0], [0.0, 0.0, 28.0]], "adsorbate": ["Mo 0.01 -2.49 3.84", "O -0.02 -1.05 2.99", "O 0.00 -2.10 5.47", "Cl 1.90 -3.63 3.37", "Cl -1.82 -3.72 3.37"], "nearest_atoms_of_the_slab": ["C 0.00 0.00 0.00", "C -1.23 -0.71 0.00", "C 1.23 -0.71 0.00", "C -1.23 -2.12 0.00", "C 1.23 -2.12 0.00", "C -2.45 -4.25 0.00", "C 2.46 -4.25 0.00", "C 0.00 -2.83 0.00", "C 2.46 -2.84 0.00", "C -2.45 -2.84 0.00", "C -1.23 -4.96 0.00", "C 1.23 -4.96 0.00", "C 0.00 -4.25 0.00", "C 0.00 1.42 0.01"]}}, "orbital_levels_from_the_vacuum_eV": {"about": "An empty level within 1.2 eV of the vacuum is left out.", "r²SCAN+rVV10": {"free_adsorbate": {"highest_filled": -8.68, "lowest_empty": -4.51}}}, "runs_below": "They are those on the slab with its adsorbate, and any that ran out of memory. The references' had like inputs, and are left out with their warnings. The first steps were stopped after six on purpose, which the DFT code can call a failure.", "run_times": ["relaxations with a learned potential, and not DFT (155 atoms): 20 s on one shared H100.", "search for poses with the learned potential PET-MAD-S 1.6.0 and D3 (155 atoms): 2,771 s on 16 vCPUs (AMD EPYC).", "r²SCAN+rVV10 first steps from several poses in the DFT code, 3 runs (155 atoms): 744 to 2,162 s each on 8 vCPUs (AMD EPYC, Intel Xeon).", "r²SCAN+rVV10 relaxation, 4 runs (155 atoms): 106 to 3,882 s each on 8 vCPUs (AMD EPYC, Intel Xeon).", "r²SCAN+rVV10 forces at displaced structures, for vibrations, in the DFT code (155 atoms): 2,461 s on 8 vCPUs (AMD EPYC).", "r²SCAN+rVV10 single point (155 atoms): 998 s on 16 vCPUs (Intel Xeon).", "r²SCAN+rVV10 single point, 3 runs (155 atoms): 392 to 547 s each on 8 vCPUs (Intel Xeon).", "rev-vdW-DF2 and RPBE single points (155 atoms): 303 s on 8 vCPUs (Intel Xeon)."]}